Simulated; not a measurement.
{"formula": "Ti4NiGaN2", "space_group": "P-6m2", "property": "magnetic moments under pressure", "method": {"name": "r²SCAN, from cells of slightly less and more volume with the shape and atoms relaxed, at 0 K", "program": "dft", "known_error": "In our tests of r²SCAN on three strongly magnetic metals, the net moment's fall with pressure was within 12% of the measured one in two of them, but three times too small in YFe₂, and in 29 crystals whose d ln m/d ln V was 1 or more, another meta-GGA found no magnetic order in half, and typically differed by a factor of two in the rest."}, "caution": "The crystal's structure or ground state is in some doubt; see the notes after the results.", "structure": {"cell": {"a": 2.968, "c": 12.937}, "sites": [["Ti", "2g", 0, 0, 0.3322], ["Ti", "2h", "1/3", "2/3", 0.1505], ["Ni", "1a", 0, 0, 0], ["Ga", "1d", "1/3", "2/3", 0.5], ["N", "2i", "2/3", "1/3", 0.2424]], "relaxed_in": "r²SCAN", "starting_structure": "a calculated one from the Open Quantum Materials Database"}, "values": {"log_moment_slope_with_log_volume": null, "hydrostatic_bulk_modulus_GPa": 183}, "ground_state": {"method": "r²SCAN", "program": "dft", "energy_above_hull_meV_per_atom": 102, "magnetic_order": "ferromagnetic", "kind_of_order_is_decided_in_this_method": false}, "notes_on_the_results": {"notes": ["With 2% less and more volume (steps of 0.02 in ln V), and the shape and atoms relaxed, in the same magnetic order, the pressure changes by +3.82 and −3.49 GPa, which is a bulk modulus of 183 GPa. Each 1% of volume changes a by 0.33% and c by 0.34%.", "The moments are too weak for a slope, at 0.037 μB per atom. From the squeezed cell to the stretched one, the integral of the spin density's size is 0.033, 0.037 and 0.043 μB per atom.", "The remaining notes are on the crystal's structure and ground state.", "The magnetic order is undecided, since the lowest states are too close to rank with confidence. DFT often gives a metal weak moments that the real one lacks, so this one's may not be real."]}, "run_times": {"this_property": ["r²SCAN relaxation in a fixed cell, 5 runs (8 atoms, 1,156 k-points, spin-polarised): from 34 s (2 steps) to 59 s (3 steps) on 16 vCPUs (Intel Xeon), summing to 3.5 min."]}}